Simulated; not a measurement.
{"formula": "FeNi14Pd", "space_group": "Amm2", "property": "electric field gradients and quadrupole couplings", "method": {"name": "r²SCAN", "program": "dft", "known_error": "In our tests on 74 crystals, none a known magnet or with a U, 83 quadrupole couplings lay typically 10% from the measured ones, but small ones can be far off, and in four salts with nearly degenerate d orbitals Fe's Mössbauer splittings were mostly 1.6 to 3 times too large."}, "notes": ["The gradients are those of the magnetic state, whose order, uneven filling of the orbitals or slight distortion can give a site a gradient or an asymmetry that the structure's symmetry forbids. An NQR line leaves out the hyperfine field of that order, which would split it.", "The remaining notes are on the crystal's structure and ground state.", "r²SCAN puts the magnetic metals Cr, Fe and Co too low in energy beside many of their compounds, so one that has been made can seem unstable, most of all where that element is among its competing phases.", "r²SCAN can give a metal moments that are too large, or that the real one lacks, and can choose the wrong order."], "caution": "Some of these results are doubtful; see the notes after them.", "structure": {"cell": {"a": 8.146, "b": 4.994, "c": 8.63}, "sites": [["Fe", "2a", 0, 0, 0], ["Ni", "2b", 0.5, 0, 0.1662], ["Ni", "2b", 0.5, 0, 0.6657], ["Ni", "4c", 0.2503, 0, 0.8328], ["Ni", "4c", 0.2556, 0, 0.3297], ["Ni", "4d", 0, 0.2491, 0.2486], ["Ni", "4e", 0.5, 0.2504, 0.9148], ["Ni", "8f", 0.256, 0.2454, 0.083], ["Pd", "2a", 0, 0, 0.4987]], "relaxed_in": "r²SCAN", "starting_structure": "a calculated one from the Alexandria database"}, "values": {"sites": null}, "ground_state": {"method": "r²SCAN", "program": "dft", "energy_above_hull_meV_per_atom": 51, "magnetic_order": "ferromagnetic"}, "notes_on_the_results": {"notes": ["The gradients are for atoms at rest. Vzz is the tensor's principal value of largest size, in 10²¹ V/m², and η its asymmetry. C_Q is the size of eQVzz/h, for ⁶¹Ni, which has spin 3/2 and Q = +162 mb (Stone, IAEA, INDC(NDS)-0833, 2021). A site's number counts its element's sites in the structure's order. None is given as a value, since a gradient at Ni didn't settle.", "At Ni1, Vzz = −0.57 along a and η = 0.17, so ⁶¹Ni has C_Q = 2.21 MHz and its NQR line at 1.11 MHz. A coarser mesh of k-points changes it by 13%.", "At Ni2, Vzz = +2.31 along a and η = 0.04, so ⁶¹Ni has C_Q = 9.05 MHz and its NQR line at 4.53 MHz.", "At Ni3, Vzz = +2.41 at 39° to its shortest bond (to Ni) and η = 0.63, so ⁶¹Ni has C_Q = 9.44 MHz and its NQR line at 5.02 MHz.", "At Ni4, Vzz = −1.19 at 26° to its shortest bond (to Ni) and η = 0.59, so ⁶¹Ni has C_Q = 4.68 MHz and its NQR line at 2.47 MHz.", "At Ni5, Vzz = +1.24 at 23° to its shortest bond (to Fe) and η = 0.22, so ⁶¹Ni has C_Q = 4.84 MHz and its NQR line at 2.44 MHz.", "The gradient at Ni6 didn't settle, since its Vzz of about −0.07 changes by 0.08 on a coarser mesh of k-points.", "At Ni7, Vzz = +2.21 at 62° to its shortest bond (to Ni) and η = 0.57, so ⁶¹Ni has C_Q = 8.64 MHz and its NQR line at 4.55 MHz.", "By Löwdin's projections, Ni2's d orbitals hold 8.80 electrons, and dxy + dx²−y² − (dxz + dyz)/2 − dz² is +0.08, with z along the axis of Vzz; Ni3's d orbitals hold 8.80 electrons, and dxy + dx²−y² − (dxz + dyz)/2 − dz² is +0.08, with z along the axis of Vzz; Ni7's d orbitals hold 8.80 electrons, and dxy + dx²−y² − (dxz + dyz)/2 − dz² is +0.07, with z along the axis of Vzz. These counts move charge from anions to cations, so they compare only between sites with like neighbours, and to about 0.03 electron. A positive imbalance makes Vzz more positive, but uneven p orbitals, which aren't counted, often outweigh it.", "Vzz at other sites: Fe +0.41 (with η = 0.93, so of unsure sign), Pd +1.54.", "At another element's site that isn't called unsure, a coarser mesh of k-points may change the gradient by up to a quarter, or by 0.04 × 10²¹ V/m² where it is small."]}, "run_times": {"this_property": ["r²SCAN single point with electric field gradients, 2 runs (16 atoms, spin-polarised): 5.5 min (480 k-points) and 11 min (1,024 k-points) on 16 vCPUs (Intel Xeon).", "r²SCAN single point (16 atoms, 1,200 k-points, spin-polarised): 14 min on 16 vCPUs (Intel Xeon).", "Together these used 8.0 vCPU-hours."]}}